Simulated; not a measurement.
{"formula": "ScAg4In", "space_group": "F-43m", "property": "Bader charges", "method": {"name": "r²SCAN, with Bader's analysis of the density", "program": "our DFT code", "known_error": "In our tests on over 100 crystals, our DFT code's and VASP's mean charges of an element differed by 0.01 e in the median, and by about 0.3 e at most, in perchlorates, where our DFT code's match a calculation with all the electrons."}, "notes": ["A Bader charge is not an oxidation state: in a salt it's usually smaller, and in an alloy it also counts how the atoms share the space.", "Our own script averages the atoms' charges, and gives any maximum of the density on a bond between two like atoms of a non-metal or metalloid to those atoms.", "Electrons between the atoms, as in an electride, count as an atom's unless the density has a maximum there."], "structure": {"cell": {"a": 7.719}, "sites": [["Sc", "4a", 0, 0, 0], ["Ag", "16e", 0.6253, 0.6253, 0.6253], ["In", "4c", 0.25, 0.25, 0.25]], "relaxed_in": "r²SCAN", "starting_structure": "a calculated one from the Alexandria database"}, "values": {"mean_charges_e": {"Sc": 1.57, "Ag": -0.37, "In": -0.09}, "mean_basin_volumes_Å3": {"Sc": 13.2, "Ag": 19.4, "In": 24.3}}, "ground_state": {"method": "r²SCAN", "program": "our DFT code", "energy_above_hull_meV_per_atom": 88, "magnetic_order": "none"}, "run_times": {"this_property": ["Our DFT code, r²SCAN single point with Bader charges (6 atoms, 9×9×9 k-mesh): 14 s on 4 vCPUs (Intel Xeon)."]}}